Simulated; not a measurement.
{"formula": "Ba3Te2Br", "space_group": "C2/m", "property": "electric field gradients and quadrupole couplings", "method": {"name": "r²SCAN+rVV10", "program": "dft", "known_error": "In our tests on 74 crystals, 83 quadrupole couplings of various elements lay typically 10% from the measured ones, and within 25% four times in five, though small ones can be far off."}, "notes": ["The gradients are for atoms at rest. Vzz is the tensor's principal value of largest size. A coupling is the size of eQVzz/h, for the isotope's tabulated quadrupole moment Q (Stone, IAEA, INDC(NDS)-0833, 2021). A site's number counts its element's sites in the structure's order.", "Spin–orbit coupling is left out, which can move the gradients at and beside Te. In our tests it moved some heavy elements' by next to nothing, and Bi's in Bi₂Se₃ by over half."], "caution": "Some of these results are doubtful; see the notes after them.", "values": {"sites": {"Ba1": {"Vzz_1e21_V_per_m2": -6.5, "asymmetry": 0.22, "isotope": "137Ba", "quadrupole_coupling_size_MHz": 37.1, "highest_NQR_line_MHz": 18.7}, "Ba2": {"Vzz_1e21_V_per_m2": -6.47, "asymmetry": 0.24, "isotope": "137Ba", "quadrupole_coupling_size_MHz": 36.9, "highest_NQR_line_MHz": 18.6}, "Te1": {"Vzz_1e21_V_per_m2": 3.02, "asymmetry": 0.87}, "Te2": {"Vzz_1e21_V_per_m2": -4.69, "asymmetry": 0.02}, "Te3": {"Vzz_1e21_V_per_m2": 2.84, "asymmetry": 0.34}, "Br": {"Vzz_1e21_V_per_m2": -1.32, "asymmetry": 0.01, "Vzz_axis": "at 54° to its shortest bond (to Ba)", "isotope": "79Br", "quadrupole_coupling_size_MHz": 9.87, "highest_NQR_line_MHz": 4.93}}}, "structure": {"cell": {"a": 8.438, "b": 14.61, "c": 8.364, "beta": 109.6}, "sites": [["Ba", "4i", 0.2522, 0, 0.7523], ["Ba", "8j", 0.25, 0.334, 0.7521], ["Te", "2a", 0, 0, 0], ["Te", "2d", 0, 0.5, 0.5], ["Te", "4g", 0, 0.3331, 0], ["Br", "4h", 0, 0.1664, 0.5]], "relaxed_in": "r²SCAN+rVV10", "starting_structure": "a calculated one from the Alexandria database"}, "ground_state": {"method": "r²SCAN+rVV10", "program": "dft", "energy_above_hull_meV_per_atom": 6, "magnetic_order": "none"}, "notes_on_the_results": {"notes": ["By Löwdin's projections, Br's p orbital along the axis of Vzz holds 1.80 electrons, and the two across it 1.80 each on average. These counts move charge from anions to cations, so they compare only between sites with like neighbours, and to about 0.03 electron. In our tests an imbalance of under 0.2 electron followed the gradient poorly.", "At Ba1, Ba2, Te1, Te2 and Te3, a coarser mesh of k-points may change the gradient by up to a quarter, or by 0.04 × 10²¹ V/m² where it is small.", "Where the asymmetry is near 1, Vzz's sign and axis say little."]}, "run_times": {"this_property": ["r²SCAN+rVV10 single point with electric field gradients, 2 runs (12 atoms): 21 s (192 k-points) and 26 s (432 k-points) on 16 vCPUs.", "r²SCAN+rVV10 single point (12 atoms, 192 k-points): 32 s on 16 vCPUs (Intel Xeon).", "Together these used 21 vCPU-minutes."]}}